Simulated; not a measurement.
{"formula": "FeInO", "space_group": "P4/mmm", "property": "magnetocrystalline anisotropy and orbital moments", "method": {"name": "r²SCAN with spin–orbit coupling, by second variation with a local stand-in for r²SCAN's exchange–correlation kernel in the spins' response", "program": "dft", "known_error": "On 20 ferromagnetic metals in our tests, given their measured structures and orders, it had the measured easy direction for 15 and the anisotropy constant within a factor of two for 10, but another order can reverse its sign."}, "notes": ["These values belong to the calculated collinear order, which may well not be the real one, and another order would have others.", "The finest k-mesh has 2,184 points, with 116 empty bands and a smearing of 0.1 eV.", "The remaining notes are on the crystal's structure and ground state.", "Without a U, r²SCAN+rVV10 can turn an insulating oxide or halide with moments into a metal.", "r²SCAN+rVV10 can give a metal moments that are too large, or that the real one lacks, and can choose the wrong order."], "caution": "The crystal's structure or ground state is in some doubt; see the notes after the results.", "structure": {"cell": {"a": 2.86, "c": 6.112}, "sites": [["Fe", "1a", 0, 0, 0], ["In", "1b", 0, 0, 0.5], ["O", "1c", 0.5, 0.5, 0]], "relaxed_in": "r²SCAN+rVV10", "starting_structure": "a calculated one from the Alexandria database"}, "values": {"anisotropy_constant_MJ_per_m3": null}, "ground_state": {"method": "r²SCAN+rVV10", "program": "dft", "energy_above_hull_meV_per_atom": 396, "magnetic_order": "antiferromagnetic"}, "notes_on_the_results": {"notes": ["None of the figures below is given as a value, since it is an oxide or a halide that comes out as a metal, which is often false and then spoils the anisotropy.", "Spin–orbit coupling is added to the collinear state by second variation. In r²SCAN the spin moments within atomic spheres are Fe ±3.34; O ±0.29 and 0.00 μB.", "The spins come out lying in the plane at right angles to c. Along c they cost 0.85 meV per magnetic atom more, so K = −2.71 MJ/m³, to within about 0.03 from the k-points and their smearing. Within the plane, a is easier than b by 0.12 meV per magnetic atom. The order has less symmetry than the crystal, and this is for the domain whose spins are reversed by the shortest step along b and kept by that along a.", "Orbital moments within atomic spheres, in second variation, with the spins along c and then along a, and positive where parallel to the atom's spin: Fe 0.022 and 0.048 μB.", "In the calculated order, spins are opposed in 1/4 of the Fe–Fe pairs at 2.86 Å and in half at 4.05 Å. The real crystal's pattern can be another.", "The remaining notes are on the crystal's structure and ground state.", "The crystal's strongest bonds, judged by their lengths, formed layers before its relaxation, and now form a three-dimensional network.", "In its magnetic order, a distortion shifts atoms by up to 0.02 Å, which is averaged out in the structure that is given."]}, "run_times": {"this_property": ["r²SCAN single point with force-theorem magnetic anisotropy, 2 runs (12 atoms, 273 k-points, spin-polarised): 49 s and 3.6 min (2,184-point k-mesh for the non-self-consistent bands) on 16 vCPUs (Intel Xeon).", "pymatgen, Ewald sums of magnetic dipoles: 1 s on 4 vCPUs (Intel Xeon).", "Together these used 70 vCPU-minutes."]}}